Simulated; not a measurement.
{"material": "amorphous Zr₀.₉Sr₀.₁O₁.₉ on monolayer MoTe₂", "family": "amorphous insulators on monolayer channels", "design": {"channel": "MoTe2", "host": "Zr", "guest": "Sr", "share": 0.1, "nitrogen": 0}, "what": "one cell of amorphous Zr₀.₉Sr₀.₁O₁.₉", "formula": "Sr3Zr31O65", "method": "Quenched from the melt with the learned potential PET-MAD, which also gave the vibrations, and relaxed with its cell in r²SCAN (our DFT code). The gap with vibrations is from one snapshot, so its difference from the gap at rest is noisy. A gap is at Γ. It passes over one filled level for every 20 anions, and up to as many empty ones that are spread over fewer than ten atoms. The optical permittivity is from r²SCAN in VASP.", "check_against_measurements": {"summary": "This method failed its check, against 20 barriers for holes by photoemission on MoS₂ and WS₂ of one or more layers. A change of insulator was 1.31 eV off (root mean square), where 0.5 was allowed and predicting no change gives 1.28. The values were 1.0 eV off, and the worst, one each of TiO₂ and ZnO, 2.5 eV. Three changes of channel on silica were 0.95 eV off, against 0.57. Six conduction edges by internal photoemission were from 0.4 eV too low to 1.4 eV too high. These figures are from before hydrogen was tethered to the anions in the melt. The channel's gap, which the barrier for electrons subtracts, is unchecked, as are the density, the permittivity and the bonds.", "properties": {}}, "caveats": ["By our own rule, a cell is partly crystallised if its cations' strongest Bragg peak is over half a perfect crystal's. Glassy ones have 0.15 to 0.4 of it, and some lie between.", "The hybrid's gaps of these glasses can miss those of real films by about 2 eV either way. Silica's is 9.9 eV against a measured 8.9 (Afanas'ev and Stesmans, 2000)."], "quench_ps": 13.8, "partly_crystallised": false, "density_g_cm3": 5.156, "optical_permittivity_zz": 4.364, "gap_ev": {"r2scan": 4.292, "hse06": 5.349, "dielectric_dependent_pbe0": 5.918, "dielectric_dependent_pbe0_with_vibrations": 5.515}, "cations": {"Sr": {"anions_around": 7.333, "median_bond_angstrom": 2.647}, "Zr": {"anions_around": 6.419, "median_bond_angstrom": 2.127}}, "largest_force_left_ev_angstrom": 0.023, "structure_from_learned_potential": {"lattice_angstrom": [[11.0, 0.0, 0.0], [0.0, 11.0, 0.0], [0.0, 0.0, 11.0]], "sites_fractional": [["O", 0.1731, 0.3259, 0.9779], ["O", 0.5164, 0.2379, 0.48], ["O", 0.7272, 0.4145, 0.6902], ["Sr", 0.6152, 0.3102, 0.9008], ["Zr", 0.4022, 0.1453, 0.105], ["O", 0.5035, 0.0805, 0.9597], ["Zr", 0.1978, 0.2331, 0.8111], ["Zr", 0.338, 0.4425, 0.942], ["O", 0.341, 0.0924, 0.7347], ["O", 0.996, 0.2272, 0.1512], ["Zr", 0.1738, 0.8688, 0.2296], ["O", 0.5278, 0.86, 0.998], ["O", 0.6745, 0.7839, 0.8213], ["Zr", 0.8218, 0.5102, 0.0831], ["O", 0.8529, 0.7919, 0.6724], ["O", 0.587, 0.8667, 0.2681], ["O", 0.3397, 0.9699, 0.178], ["Zr", 0.2299, 0.7269, 0.747], ["O", 0.4074, 0.6054, 0.4197], ["O", 0.491, 0.5175, 0.8628], ["Zr", 0.2022, 0.9796, 0.5908], ["Zr", 0.8745, 0.8598, 0.168], ["O", 0.5421, 0.9631, 0.7513], ["O", 0.5626, 0.9758, 0.5161], ["O", 0.8092, 0.8638, 0.9945], ["O", 0.841, 0.3708, 0.9529], ["O", 0.7694, 0.0013, 0.7482], ["O", 0.7352, 0.1896, 0.3975], ["Zr", 0.9278, 0.3919, 0.7281], ["O", 0.3355, 0.8414, 0.5984], ["Zr", 0.1379, 0.3508, 0.1653], ["O", 0.1126, 0.3802, 0.7002], ["Zr", 0.9089, 0.2027, 0.9937], ["O", 0.7751, 0.9155, 0.4819], ["Sr", 0.4599, 0.5028, 0.6203], ["Zr", 0.6181, 0.3116, 0.3016], ["Zr", 0.472, 0.1046, 0.61], ["Zr", 0.9342, 0.0844, 0.7124], ["O", 0.8038, 0.0026, 0.2428], ["Zr", 0.6745, 0.9752, 0.9089], ["O", 0.7444, 0.1316, 0.9781], ["O", 0.9682, 0.0386, 0.8989], ["Zr", 0.8568, 0.7151, 0.8559], ["Zr", 0.1283, 0.6521, 0.0105], ["Zr", 0.6577, 0.0094, 0.3568], ["Zr", 0.7726, 0.5645, 0.5706], ["O", 0.2185, 0.9112, 0.7891], ["O", 0.0496, 0.7751, 0.8723], ["O", 0.3125, 0.1027, 0.4955], ["O", 0.4011, 0.7598, 0.8256], ["O", 0.0886, 0.7045, 0.183], ["O", 0.9816, 0.831, 0.328], ["O", 0.704, 0.3946, 0.1695], ["O", 0.8321, 0.6745, 0.1923], ["O", 0.433, 0.318, 0.0427], ["O", 0.9568, 0.5981, 0.9799], ["Zr", 0.3693, 0.5435, 0.2534], ["Zr", 0.1368, 0.4403, 0.5212], ["O", 0.2618, 0.2172, 0.2139], ["O", 0.8664, 0.2274, 0.6238], ["Zr", 0.1159, 0.9456, 0.9452], ["O", 0.3108, 0.739, 0.2673], ["O", 0.2293, 0.8149, 0.0317], ["O", 0.9803, 0.4699, 0.2018], ["O", 0.634, 0.6789, 0.5983], ["O", 0.1213, 0.2788, 0.4264], ["O", 0.9994, 0.0063, 0.5477], ["O", 0.2257, 0.5841, 0.8685], ["O", 0.5432, 0.1448, 0.2361], ["O", 0.8801, 0.5727, 0.7427], ["O", 0.9848, 0.2413, 0.8271], ["O", 0.7203, 0.6075, 0.9628], ["O", 0.2521, 0.0788, 0.9579], ["O", 0.1178, 0.6155, 0.4288], ["O", 0.6782, 0.4323, 0.458], ["O", 0.3091, 0.3734, 0.5377], ["O", 0.3427, 0.3357, 0.7966], ["Zr", 0.3176, 0.265, 0.3979], ["Zr", 0.6941, 0.2786, 0.5691], ["O", 0.1089, 0.7978, 0.6064], ["O", 0.2601, 0.603, 0.6165], ["O", 0.8656, 0.6637, 0.4506], ["O", 0.0389, 0.9469, 0.1219], ["Zr", 0.9461, 0.8288, 0.5155], ["O", 0.593, 0.2091, 0.7024], ["Zr", 0.4527, 0.8231, 0.1655], ["Zr", 0.273, 0.7251, 0.4687], ["Zr", 0.9781, 0.6229, 0.3069], ["Sr", 0.954, 0.1482, 0.3685], ["O", 0.4532, 0.3845, 0.2966], ["O", 0.1193, 0.1071, 0.7012], ["O", 0.2405, 0.5157, 0.0984], ["O", 0.2277, 0.439, 0.3118], ["Zr", 0.5492, 0.6793, 0.9243], ["O", 0.4713, 0.64, 0.1033], ["O", 0.1973, 0.8992, 0.4076], ["Zr", 0.6713, 0.8595, 0.6366], ["Zr", 0.3921, 0.9547, 0.8586], ["O", 0.9434, 0.4489, 0.5487]]}, "structure_after_r2scan": {"lattice_angstrom": [[10.985, -0.023, -0.137], [-0.023, 11.018, 0.072], [-0.137, 0.072, 10.993]], "sites_fractional": [["O", 0.1741, 0.3247, 0.9802], ["O", 0.5138, 0.2361, 0.4761], ["O", 0.7257, 0.4126, 0.6848], ["Sr", 0.6132, 0.3085, 0.9021], ["Zr", 0.3986, 0.1445, 0.103], ["O", 0.5028, 0.0799, 0.9607], ["Zr", 0.1982, 0.2333, 0.8125], ["Zr", 0.3376, 0.4432, 0.9465], ["O", 0.3412, 0.0937, 0.7336], ["O", 0.9969, 0.2268, 0.1517], ["Zr", 0.1739, 0.8696, 0.2322], ["O", 0.531, 0.8603, 0.999], ["O", 0.6731, 0.7832, 0.8193], ["Zr", 0.8253, 0.5066, 0.0818], ["O", 0.8569, 0.7987, 0.6768], ["O", 0.5815, 0.8662, 0.2687], ["O", 0.3369, 0.9708, 0.1789], ["Zr", 0.2302, 0.7275, 0.7488], ["O", 0.407, 0.6055, 0.4277], ["O", 0.49, 0.5192, 0.8682], ["Zr", 0.2001, 0.9817, 0.5909], ["Zr", 0.8749, 0.8595, 0.167], ["O", 0.541, 0.9624, 0.7499], ["O", 0.5644, 0.9783, 0.5151], ["O", 0.8104, 0.8628, 0.9919], ["O", 0.8427, 0.3683, 0.9531], ["O", 0.7679, 0.0038, 0.7459], ["O", 0.7328, 0.1885, 0.3959], ["Zr", 0.9285, 0.3933, 0.7242], ["O", 0.3355, 0.8445, 0.6032], ["Zr", 0.1384, 0.3504, 0.1682], ["O", 0.1129, 0.3816, 0.7001], ["Zr", 0.9116, 0.2012, 0.9914], ["O", 0.7742, 0.9139, 0.4802], ["Sr", 0.4584, 0.5008, 0.63], ["Zr", 0.6178, 0.3108, 0.2961], ["Zr", 0.4707, 0.1018, 0.6088], ["Zr", 0.9347, 0.0843, 0.7098], ["O", 0.8016, 0.9998, 0.2413], ["Zr", 0.6753, 0.975, 0.9065], ["O", 0.7469, 0.1296, 0.9759], ["O", 0.9712, 0.0384, 0.8962], ["Zr", 0.8564, 0.7127, 0.854], ["Zr", 0.1284, 0.6508, 0.0134], ["Zr", 0.6559, 0.0083, 0.3538], ["Zr", 0.7691, 0.5605, 0.5633], ["O", 0.2154, 0.9126, 0.7894], ["O", 0.0478, 0.7756, 0.8767], ["O", 0.31, 0.1035, 0.4948], ["O", 0.4004, 0.7618, 0.8299], ["O", 0.0864, 0.7062, 0.1828], ["O", 0.9822, 0.8292, 0.3285], ["O", 0.7058, 0.3916, 0.1651], ["O", 0.8342, 0.6731, 0.1887], ["O", 0.4364, 0.317, 0.045], ["O", 0.9585, 0.5929, 0.977], ["Zr", 0.3697, 0.5472, 0.2596], ["Zr", 0.1372, 0.4369, 0.5196], ["O", 0.2653, 0.2197, 0.2155], ["O", 0.8655, 0.2275, 0.6204], ["Zr", 0.1168, 0.9433, 0.9461], ["O", 0.3117, 0.7403, 0.2709], ["O", 0.2323, 0.8143, 0.0354], ["O", 0.9819, 0.4701, 0.2051], ["O", 0.6379, 0.6799, 0.5951], ["O", 0.1199, 0.2804, 0.4228], ["O", 0.9999, 0.006, 0.5459], ["O", 0.2251, 0.5859, 0.8728], ["O", 0.5418, 0.1437, 0.2343], ["O", 0.8766, 0.5732, 0.7382], ["O", 0.9839, 0.2413, 0.8242], ["O", 0.7209, 0.6059, 0.9623], ["O", 0.2522, 0.0803, 0.9563], ["O", 0.1214, 0.6135, 0.4294], ["O", 0.6792, 0.429, 0.451], ["O", 0.3095, 0.371, 0.5418], ["O", 0.3423, 0.3381, 0.8007], ["Zr", 0.3217, 0.268, 0.3991], ["Zr", 0.6911, 0.2759, 0.5668], ["O", 0.1091, 0.7963, 0.6051], ["O", 0.2632, 0.6051, 0.6218], ["O", 0.8662, 0.664, 0.4504], ["O", 0.0391, 0.9478, 0.121], ["Zr", 0.9435, 0.8285, 0.5165], ["O", 0.5895, 0.2103, 0.701], ["Zr", 0.4478, 0.8236, 0.1621], ["Zr", 0.2744, 0.7266, 0.473], ["Zr", 0.9785, 0.6237, 0.3086], ["Sr", 0.9516, 0.1507, 0.367], ["O", 0.4555, 0.3887, 0.2971], ["O", 0.1193, 0.1127, 0.697], ["O", 0.2407, 0.5144, 0.1013], ["O", 0.2306, 0.4386, 0.3149], ["Zr", 0.5506, 0.6805, 0.9279], ["O", 0.4686, 0.6411, 0.1064], ["O", 0.199, 0.8998, 0.4089], ["Zr", 0.6717, 0.8603, 0.6361], ["Zr", 0.3927, 0.9564, 0.8569], ["O", 0.9431, 0.4496, 0.5453]]}, "run_times": ["r²SCAN and HSE06 on the channel in our DFT code, 2 runs (3 to 12 atoms): 17 to 235 s each on 16 vCPUs (AMD EPYC, Intel Xeon).", "melt, quench and vibrations of the glass with PET-MAD, 6 runs (99 atoms): 1,407 to 3,397 s each on 4 vCPUs (AMD EPYC).", "r²SCAN relaxation of the glass in our DFT code, 6 runs (99 atoms): 95 to 653 s each on 16 vCPUs (AMD EPYC, Intel Xeon).", "levels of the glass in our DFT code, once with HSE06 and twice with dielectric-dependent PBE0, 6 runs (99 atoms): 239 to 383 s each on 16 vCPUs (AMD EPYC, Intel Xeon).", "melt and quench of the film with PET-MAD, 16 runs (148 atoms): 1,326 to 3,164 s each on 4 vCPUs (AMD EPYC, Intel Xeon).", "relaxation of the sheet on the film with PET-MAD and D3, 16 runs (184 atoms): 489 to 826 s each on 4 vCPUs (AMD EPYC).", "r²SCAN+rVV10 relaxation of the stack in our DFT code, 16 runs (184 atoms): 128 to 544 s each on 16 vCPUs (AMD EPYC, Intel Xeon)."]}